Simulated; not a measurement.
{"material": "amorphous Hf oxynitride with 46% N", "nominal_atomic_percent": {"Hf": 38.08, "N": 28.48, "O": 33.44}, "how_its_cells_were_made": "The learned potential PET-MAD-S 1.6 cooled 6 melts of about 98 atoms (starting temperature 4500 K) at 98 to 300 K/ps, with its pressure corrected to DFT's, to 45% of their starting temperature, and then to 300 K in a few ps. VASP, in r²SCAN+rVV10 without spin, then relaxed each glass's atoms and volume at 0 K. Springs kept the hot anions from pairing. So fast a quench leaves more disorder than a real glass has, and the composition may really crystallise or unmix.", "cell": "Number 5 of 6. One cell's values scatter about the glass's.", "atoms_in_the_cell": {"Hf": 37, "N": 28, "O": 32}, "structure": {"method": "A learned potential's quench, last relaxed in r²SCAN+rVV10 by our DFT code.", "cubic_cell_side_angstrom": 10.845, "positions_angstrom": {"Hf": [[4.52, 0.46, 10.78], [2.94, 8.32, 9.13], [10.04, 7.04, 4.27], [8.87, 7.46, 7.46], [6.63, 2.19, 2.23], [4.9, 5.76, 2.99], [9.74, 8.0, 0.98], [5.01, 3.59, 9.95], [8.81, 10.23, 6.15], [10.44, 4.62, 8.25], [5.07, 3.08, 4.98], [6.99, 9.82, 2.26], [9.81, 4.74, 1.11], [1.93, 2.71, 10.74], [7.83, 4.79, 4.13], [9.6, 1.86, 2.85], [1.4, 10.49, 0.7], [1.72, 4.7, 4.05], [0.42, 10.05, 3.7], [3.98, 6.03, 6.24], [1.0, 7.97, 6.63], [3.37, 0.48, 3.01], [0.11, 0.05, 8.49], [2.71, 8.0, 3.75], [8.09, 2.56, 6.53], [8.1, 9.92, 9.79], [6.66, 6.96, 10.83], [6.53, 7.57, 4.98], [2.89, 2.89, 7.54], [5.84, 8.67, 8.0], [2.77, 10.62, 6.23], [5.6, 1.09, 7.9], [0.33, 2.2, 5.7], [5.67, 10.77, 5.1], [2.06, 5.69, 0.8], [8.06, 2.57, 10.25], [6.59, 5.01, 7.73]], "N": [[4.66, 10.0, 6.99], [2.92, 1.27, 1.11], [4.22, 1.75, 6.35], [6.17, 10.51, 9.34], [7.97, 0.65, 2.31], [7.77, 8.77, 0.68], [6.84, 6.41, 3.39], [1.61, 9.55, 7.88], [2.7, 6.11, 2.64], [0.91, 3.94, 1.14], [6.0, 2.27, 0.3], [7.12, 0.73, 6.4], [8.5, 3.16, 1.53], [5.21, 1.44, 3.69], [9.92, 3.52, 6.72], [5.77, 6.73, 6.91], [6.72, 4.02, 5.87], [2.15, 9.58, 2.42], [9.96, 8.48, 5.78], [1.15, 6.51, 4.85], [3.75, 4.56, 4.62], [4.48, 7.23, 4.52], [3.95, 1.93, 9.2], [9.37, 9.54, 8.16], [10.11, 8.51, 2.88], [6.95, 9.46, 4.25], [6.9, 2.83, 8.42], [1.69, 9.18, 5.14]], "O": [[1.4, 3.68, 8.87], [3.07, 9.92, 10.38], [1.55, 1.26, 7.18], [1.99, 0.91, 4.47], [9.54, 3.94, 9.96], [9.84, 0.98, 7.0], [5.19, 10.47, 1.66], [8.38, 2.7, 4.35], [7.4, 8.72, 6.63], [4.86, 7.82, 9.5], [0.16, 6.46, 0.92], [2.11, 7.04, 10.19], [7.52, 7.89, 9.07], [6.25, 5.2, 9.78], [8.47, 6.25, 0.56], [3.97, 9.92, 4.39], [10.75, 6.61, 7.81], [4.33, 4.43, 7.72], [1.74, 3.69, 6.0], [8.98, 0.9, 9.87], [2.8, 7.13, 7.36], [9.61, 5.31, 3.19], [5.16, 6.52, 1.16], [0.88, 1.07, 10.07], [9.99, 0.53, 4.6], [0.31, 3.07, 3.87], [8.42, 6.37, 5.48], [3.41, 4.24, 0.08], [6.07, 3.96, 3.17], [8.46, 5.53, 8.07], [0.14, 0.55, 2.09], [10.68, 9.4, 10.72]]}}, "density": {"method": "The volume that VASP's r²SCAN+rVV10 gave after the learned potential's quench.", "known_error": "It was 4% from the measured density (root mean square) in 45 oxide glasses and dense films.", "g_per_cm3": 9.77}, "thermal_conductivity": {"method": "Calculated by the harmonic theory of Allen and Feldman, in r²SCAN+rVV10 without spin, by our plane-wave PAW DFT code. That relaxed the cell's atoms again at its volume, to 0.003 eV/Å, and found its force constants by perturbation theory, at 500 eV and Γ. They were interpolated to 4×4×4 wavevectors, with the long-ranged forces of the Born charges. A mode's diffusivity sums its couplings to the others by the heat flux, and we gave that sum's delta function a Gaussian's standard deviation of 1.1 meV, which is four spacings of the lower half of the modes. The modes have Bose–Einstein statistics, and the structure is frozen at every temperature. Anharmonicity, the long free paths of sound waves, any electrons' heat and a film's interfaces are left out.", "known_error": "It usually reads low, and it failed its check on films. For about 55 bulk oxide glasses at room temperature, it gave a median 0.8 of the measured value, and 0.65 to 1.1 for eight in ten. About a quarter of those were measured as diffusivities, which we multiplied by our own heat capacities. For 19 oxide and nitride films the median was 0.8 too, but that range was 0.5 to 1.6, and it predicted the changes between one laboratory's films no better than assuming none. In–Zn and In–Ga–Zn oxides read 0.45 to 0.75, and no oxide of Hf or Zr could be checked. Other temperatures are nearly unchecked, and the cold values can be much lower still, as Si₃N₄'s was at 100 K.", "at_300_k_w_per_m_k": 0.796, "along_x_y_and_z_at_300_k_w_per_m_k": [0.806, 0.825, 0.757], "by_temperature_w_per_m_k": {"100 K": 0.412, "150 K": 0.55, "200 K": 0.657, "250 K": 0.737, "300 K": 0.796, "400 K": 0.871, "500 K": 0.914, "600 K": 0.939}}, "dielectric_response": {"method": "Perturbation theory in r²SCAN+rVV10 by our DFT code, on a shifted 2×2×2 mesh, with the ions' part from the harmonic modes at Γ. One soft mode can dominate that part in a cell.", "known_error": "These weren't themselves checked against measurements. In 356 oxide cells both constants were a median 2% above those of a method in VASP, whose static constant erred by about 25% against measured oxides. That one was 1.6 to 1.8 times too high for five of nine films with much La or Zr, and only 0.4 to 0.6 of the four highest measured constants, those of Nb₂O₅, SrTa₂O₆, LaLuO₃ and a bismuth borate.", "electronic_dielectric_constant": 5.68, "static_dielectric_constant": 22.3, "mean_born_charges_e": {"Hf": 4.86, "N": -3.3, "O": -2.74}}, "notes_on_the_results": {"remarks": ["2 of the 6 melts showed Bragg peaks at first, and ended amorphous only when cooled again, faster."]}, "run_times": ["r²SCAN+rVV10 relaxation, perturbation theory with a field and Allen–Feldman sums in our DFT code (97 atoms): 914 s on 16 vCPUs (AMD EPYC)."]}